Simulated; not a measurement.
{"step": "TiCl4* → TiCl3* + Cl*", "covered_by": "Cl*, 14 in the cell, or 10.3 a nm²", "face": "C54-TiSi₂(111)", "about": "Part of a network of reactions for the thermal atomic layer deposition of TiSi2 on itself. The slab was cut from the crystal at rev-vdW-DF2's lattice (a = 4.805, b = 8.267, c = 8.541 Å), and is 6.9 Å thick, with its lowest 42% of atoms held and Si outermost. In rev-vdW-DF2 it had the lowest surface energy of 26 endings of 9 low-index faces that aren't polar, each in its smallest cell, at chemical potentials midway between those of the film's equilibria with its two neighbouring solids. In rev-vdW-DF2's tests of this slab with Cl, CO and an adatom, a finer k-mesh than the energies' moved an energy of adsorption by up to 0.01 eV (1.1%), a wider cell (where the site was the same) by 0.006 eV (0.5%), and more held layers by 0.04 eV (3.5%), where the percentages are of those energies' mean size. The film is taken to be this form of the crystal, though it may grow in another, or be amorphous.", "method": "Plane-wave PAW DFT in our DFT code. rev-vdW-DF2 made the structures and vibrations, from starts that learned potentials proposed, and r²SCAN+rVV10, optB88-vdW and RPBE are single points on those structures. optB88-vdW is close kin to rev-vdW-DF2, so their agreement shows little. RPBE has no dispersion, so it binds large fragments too weakly, to the slab and to each other. A star marks what is adsorbed. Energies are electronic, with no zero-point energy unless they say so. PET-MAD ran with D3 dispersion. The slab is Ti24Si48, with its lowest 30 atoms held, in a cell of 1.36 nm² by 27.5 Å, with a dipole correction. Its k-mesh is 2×2 shifted for structures and 3×3 for energies, which are extrapolated from a Gaussian smearing of 0.2 eV. Each energy had a search for lower electronic states. rev-vdW-DF2's also tested for a magnet, and the other methods have spin only where it found one. In a bond or a structure the slab's atoms are marked (s) and the layer's (l), and z is from the slab's highest atom under the layer alone. Atoms count as bonded within 1.22 times the sum of their covalent radii plus 0.1 Å, and hollows of different stacking aren't told apart. Wavenumbers are with the slab held still, so by the reduced mass the stretch of a bond to one of its atoms is too low, by up to about half where that atom is much the lighter. The layer is held still too, so the stretch of a heavy atom's bond to one of its light atoms can be several times too low. The layer's copies are spectators, and whatever the equation names is added to them. Every structure has that same count, which stay whole on the slab but are arranged anew, and its energy is taken against the layer alone, as its own search arranged it, which needn't be the lowest way. What is added can squeeze the spectators into the rest of a small cell, which can cost more than on a wide face at this coverage. Only a metal atom that is added, bare or in a complex, may bond to spectators, and not if one of its ligands is their like. Any other bond to one counts as another species, and so as another step. Whether such a layer would form, or last at a process's temperature, isn't tested here. Each reactant and product is at its lowest found, in a cell of its own with the whole layer. But TiCl4* was sought by landing the free molecule, so a lower form may lie behind a barrier. A path may pass through such a form, and the values still count from the given one.", "the_layer_alone_in_rev-vdW-DF2": {"copies_by_their_bonds": {"Cl to 1 Si and 1 Ti": 6, "Cl to 1 Si": 6, "Cl to 1 Si and 2 Ti": 2}, "it_rebuilds_the_face": "It moves atoms of the slab by up to about 1.6 Å."}, "search": "The learned potential PET-MAD began 36 scans and 80 guesses with the bonds half made, tried tops in 64 further arrangements of the spectators, and refined the lowest.", "known_errors": ["Against 15 barriers of small molecules on Ru, Rh, Ir and NiAl, derived from measurements (three are those of functionals that match molecular beams, one of them RPBE), the mean absolute error was 0.41 eV (46% of the mean size) in rev-vdW-DF2, 0.50 (55%) in r²SCAN+rVV10, 0.35 (39%) in optB88-vdW and 0.16 (18%) in RPBE. On average rev-vdW-DF2 put the 7 from the gas 0.56 eV (77%) too low, the 5 splittings on the surface 0.29 eV (31%) too low and the 3 recombinations 0.28 eV (22%) too high. In rev-vdW-DF2, 29 differences between them of over 0.2 eV (0.87 on average) were 58% off, and 86% had the right sign. So rev-vdW-DF2 missed our pass mark (0.2 eV and 25%, with differences under 50% off and 85% right in sign). RPBE met it. Trends between faces are barely tested. No measured case had a halogen, a precursor or a large ligand, or was on Mo or a silicide.", "In all 26 whole reactions that were checked against tabulated enthalpies (of metal halides, carbonyls and RuO₄), all four methods put the way from the gaseous precursor to the film too far uphill, by a mean 1.6 to 1.9 eV a molecule (47% to 57% of the mean size). Their spread doesn't show this error, and how it's shared among the steps is unknown.", "That check is of clean faces. Among spectators only two values were checked, water's binding among O on Ru and CO's barrier to burning among O on Rh (with 0.44 of a layer, against the measured 0.5), and the mean absolute error was 0.18 eV (20% of the mean size) in rev-vdW-DF2, 0.33 (37%) in r²SCAN+rVV10, 0.18 (21%) in optB88-vdW and 0.27 (30%) in RPBE. These are too few for a pass.", "A lower arrangement may exist. A fragment that is no step's reactant has seldom had such a start.", "Of 161 random states and tops on covered faces, a search twice as long from another seed found one lower by over 0.1 eV for 29 (18%), by 1.12 eV at most, and only a higher one for 25. It found one for 1 of the 2 that had none.", "In 14 random cases with no spin in the narrower cells, VASP's r²SCAN+rVV10 gave the saddles' heights over their two ends within 0.008 eV of this program's on average (1.0% of their mean size), and 0.04 eV at worst."], "outcome": "Its barrier is unknown, which doesn't show that the step is slow. At the top that was found, a spectator had reacted or been pushed off, or an atom of the slab had left its site. That may mean that the layer leaves it no room or reacts with it, or only that the search failed.", "notes": ["TiCl4* is bound differently on the clean face (Ti to 2 Si and 1 Ti; Cl to 1 Ti (×2)), so the two faces' values are of unlike states."], "doubts": ["Some of these results are doubtful; see the notes after them."], "notes_on_the_results": {"doubts": ["TiCl4*, with the layer, moves an atom of the slab by about 2.01 Å, so it doesn't simply lie on the face as that was cut.", "On PET-MAD 6 of 56 starts of TiCl4* broke up, so it may split where it reaches the slab, as most of those starts put it in a ready hole in the layer. Its state is only the lowest that stayed whole.", "Cl*, with the layer, moves an atom of the slab by about 2.07 Å, so it doesn't simply lie on the face as that was cut."]}, "run_times": ["a search for a fragment's layers with the learned potential PET-MAD (96 atoms): 2,036 s on 16 vCPUs (AMD EPYC).", "anneals by molecular dynamics, and relaxations with a learned potential, and not DFT (86 atoms): 77 s on one shared H100.", "relaxations with a learned potential, and not DFT (86 atoms): 2 s on one shared H100.", "rev-vdW-DF2 relaxation of a slab in our DFT code, 4 runs (86 atoms): 74 to 149 s each on 16 vCPUs (AMD EPYC).", "rev-vdW-DF2 single point on a slab in our DFT code, with a search for lower electronic states, 4 runs (86 to 91 atoms): 26 to 343 s each on 16 vCPUs (AMD EPYC).", "a search for a fragment's poses with the learned potential PET-MAD (77 atoms): 620 s on 16 vCPUs (AMD EPYC).", "a search for a step's saddles with the learned potential PET-MAD, 2 runs (77 to 91 atoms): 496 to 2,388 s each on 16 vCPUs (AMD EPYC, Intel Xeon).", "a search for a fragment's poses among spectators with the learned potential PET-MAD (91 atoms): 771 s on 16 vCPUs (AMD EPYC).", "rev-vdW-DF2 search for a saddle and its ends in our DFT code, with the learned potential PET-MAD choosing the steps (91 atoms): 1,588 s on 16 vCPUs (Intel Xeon).", "r²SCAN+rVV10 single point on a slab in our DFT code, with a search for lower electronic states, 2 runs (86 to 91 atoms): 192 to 407 s each on 16 vCPUs (AMD EPYC, Intel Xeon).", "optB88-vdW single point on a slab in our DFT code, with a search for lower electronic states, 2 runs (86 to 91 atoms): 93 to 100 s each on 16 vCPUs (Intel Xeon).", "RPBE single point on a slab in our DFT code, with a search for lower electronic states, 2 runs (86 to 91 atoms): 42 to 47 s each on 16 vCPUs (AMD EPYC).", "rev-vdW-DF2 relaxation of a held top in our DFT code, with the learned potential PET-MAD choosing the steps (91 atoms): 150 s on 16 vCPUs (AMD EPYC).", "rev-vdW-DF2 force constants of an adsorbate by finite differences in our DFT code (91 atoms): 715 s on 16 vCPUs (Intel Xeon)."]}